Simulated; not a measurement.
{"formula": "Ba3Si2B6O16", "space_group": "P-1", "property": "elastic stiffness", "method": {"name": "r²SCAN, from the stresses under strains of about 1% with the atoms relaxed, at 0 K", "program": "dft", "known_error": "In our tests of r²SCAN on semiconductors and insulators without moments, the bulk modulus was typically 6% from the measured one (167 crystals), and the shear modulus 4%, mostly too high (57)."}, "notes": ["The constants are the independent ones, in Voigt's notation, with x along a and y in the plane of a and b.", "The first three moduli are a polycrystal's, as Hill's means of Reuss's and Voigt's bounds, and they give the sound speeds and the Debye temperature. The hydrostatic bulk modulus is a single crystal's, in the limit of zero pressure. The minimum conductivity is Cahill's estimate of what vibrations alone would carry in the same solid fully disordered, at high temperature, and isn't the crystal's.", "An elastically stable crystal can still have unstable vibrations.", "The remaining notes are on the crystal's structure and ground state.", "The gap in r²SCAN is typically 20 to 30% too narrow, by our tests."], "values": {"bulk_modulus_GPa": 86.7, "shear_modulus_GPa": 50.6, "young_modulus_GPa": 127, "poisson_ratio": 0.26, "elastically_stable": true, "elastic_constants_GPa": {"C11": 216, "C12": 46.8, "C13": 47.6, "C22": 123, "C23": 49.9, "C33": 173, "C44": 43.2, "C55": 72.3, "C66": 38.3, "C14": -2.6, "C15": 1.3, "C16": -3.2, "C24": 1.9, "C25": 3.2, "C26": 7.9, "C34": 6.0, "C35": 1.9, "C36": -12.4, "C45": -18.1, "C46": 3.9, "C56": 7.0}, "density_g_per_cm3": 4.22, "hydrostatic_bulk_modulus_GPa": 84.5, "bulk_modulus_bounds_GPa": [84.5, 88.9], "shear_modulus_bounds_GPa": [46.0, 55.2], "universal_anisotropy_index": 1.1, "bulk_over_shear_modulus": 1.71, "young_moduli_along_x_y_z_GPa": [192, 99.3, 141], "linear_compressibilities_along_x_y_z_per_TPa": [2.63, 5.75, 3.46], "longitudinal_sound_speed_km_per_s": 6.04, "transverse_sound_speed_km_per_s": 3.46, "mean_sound_speed_km_per_s": 3.85, "debye_temperature_K": 507, "minimum_lattice_thermal_conductivity_W_per_m_K": 1.4}, "structure": {"cell": {"a": 5.032, "b": 7.572, "c": 8.547, "alpha": 77.17, "beta": 77.73, "gamma": 87.36}, "sites": [["Ba", "1a", 0, 0, 0], ["Ba", "2i", 0.1211, 0.5798, 0.7341], ["Si", "2i", 0.2589, 0.1738, 0.5595], ["B", "2i", 0.3167, 0.7597, 0.296], ["B", "2i", 0.469, 0.3047, 0.9755], ["B", "2i", 0.4787, 0.0916, 0.253], ["O", "2i", 0.0287, 0.7267, 0.3888], ["O", "2i", 0.2003, 0.3242, 0.9943], ["O", "2i", 0.2786, 0.972, 0.6724], ["O", "2i", 0.2847, 0.1783, 0.3665], ["O", "2i", 0.3551, 0.6391, 0.1784], ["O", "2i", 0.3655, 0.9451, 0.2048], ["O", "2i", 0.4041, 0.7715, 0.8954], ["O", "2i", 0.4987, 0.7057, 0.4147]], "relaxed_in": "r²SCAN", "starting_structure": "a measured one from the Crystallography Open Database"}, "ground_state": {"method": "r²SCAN", "program": "dft", "energy_above_hull_meV_per_atom": 0, "magnetic_order": "none"}, "run_times": {"this_property": ["r²SCAN relaxation in a fixed cell for the elastic constants, 13 runs (27 atoms, 60 k-points): from 9 s (2 steps) to 26 s (6 steps) on 16 vCPUs (AMD EPYC), summing to 4.5 min."]}}